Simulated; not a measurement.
{"defect": "a vacancy of O", "place": "5.9 Å into the amorphous Al₂O₃ from interface 2, the lower cation-terminated (001) face of GaAs under Al₂O₃", "stack": "Al₂O₃ on Ga-terminated GaAs(001)", "series": ["the O vacancy in a stack of Al₂O₃ on Ga-terminated GaAs(001), by its depth at interface 2, the lower cation-terminated (001) face of GaAs under Al₂O₃"], "model": "The clean cell has 257 atoms and is 11.3 × 11.3 Å in the plane. It repeats 18 Å of GaAs and 13 Å of amorphous Al₂O₃, with no vacuum. The cell is a periodic stack of 18 Å of GaAs(001), at its own r²SCAN lattice in the plane, and 13 Å of amorphous Al₂O₃, of about 3.2 g/cm³. The channel's two faces have 31 Ga–O and 2 Ga–H bonds. The film has just enough oxygen to close every shell. The learned potentials NEP89 and PET-MAD melted the film and cooled it over about 140 ps, with restraints that kept the faces' chosen bonds, the layers and a small dipole, and kept it from crystallising. It was chosen from several such quenches for a clean gap and a weak field in the channel, in r²SCAN. r²SCAN made and undid 24 defects in it, to let it settle, and relaxed its atoms and its period. A real interface has many local structures, and this is only one model.", "method": "Plane-wave PAW DFT in our DFT code, with waves that fade out about a cutoff of 510 eV and end at 561, the one k-point (¼, ¼, ¼) and 0.01 eV of Gaussian smearing. The meta-GGA r²SCAN and the screened hybrid HSE06 each relaxed all the atoms, at a fixed lattice. The learned potential PET-MAD, which knows no charge, relaxed 48 starts near this site and proposed 22 forms. Rough neutral single points, and then the relaxed states' orbitals, suggested which charges could be stable with the Fermi level between about -1.6 and 2.7 eV on HSE06's scale below. No charge past ±4 was tried, nor past ±2 in a cell that differs from the clean one only by an O atom or an added H. r²SCAN relaxed the likeliest forms, and some that were built by rule, with the charge +2, +1 or 0. In each charge that it held, it also relaxed any new form among the lowest two that another learned potential found from those forms and 32 or more distortions. That search had two rounds, whose starts and forms are counted together, repeats included. The second had more and other distortions, and handed up to twice as many forms to r²SCAN. In the end, in the model of the images, one Gaussian and its dipole were replaced, unless that gave a lower energy, by three Gaussian charges of either sign, at the defect's centre and 4 Å above and below it, which add up to its own and are fitted to the far atoms' potential. The forms were then ranked again. HSE06 relaxed the lowest of them and further starts, with the charge +2, +1 or 0. Each charge's lowest state was then solved again, in every functional, with a free spin and a search for lower electronic states. A charge counts only if it stays at the defect. Its periodic images are removed by this study's own solution of Komsa and Pasquarello's model, with a Gaussian charge and a fitted dipole between layers of calculated permittivity, lined up at the far atoms. As a check, HSE06 relaxed each state again in a cell of twice the area, without that search. A layer's band edges are calculated apart, in the same functional on a k-mesh, and lined up by the potential at its inner atoms. They are the bulk material's, and lack a thin layer's confinement, though a monolayer's are those of the lone sheet. A crystal's have r²SCAN's shift from spin–orbit coupling, which nothing else has, and a glass's lie in the tails of its bands. No energy has vibrations or temperature.", "known_errors": "Against 10 measured levels of dangling bonds at Si and SiC under SiO₂, HSE06 was 0.58 eV off on average (28% of the gap). That failed our check, as it did no better between like cases than predicting no change. On Si its +1/0 levels were on average 0.31 eV too low (28%), and its 0/−1 levels 0.13 eV too high (12%). On SiC those of a C adatom over a second-layer C, which may not be the measured centre, were 2.01 eV too high (62%). Against 46 measured levels of main-group defects in bulk crystals, placed in the middle of such stacks' channels, HSE06 gave a value for 43, and was 0.13 eV off on average (7% of the gap). That missed our marks, but beat predicting no change between like cases. Against 24 measured levels of transition metals placed likewise, HSE06 was 0.18 eV off on average (13% of the gap). That passed our check. Against 9 measured levels in insulators, which are less surely assigned, HSE06 gave a value for 7, and was 0.54 eV off on average (8% of the insulator's calculated gap), mostly too low. That missed our marks, but beat predicting no change between like cases. Against 36 measured valence offsets at insulators, HSE06 was 0.73 eV off on average (36% of their size), mostly too low. That missed our marks, but beat predicting no change between like cases. HSE06's isotropic hyperfine couplings were a median of 22% from 9 measured ones. That missed our marks, but beat predicting no change between like cases. This stack's HSE06 barrier for holes from GaAs into amorphous Al₂O₃, as a mean over its interfaces, is 0.04 eV (1%) under the median of 3 laboratories' measurements, which span 0.7 eV. This stack's HSE06 barrier for electrons from the valence edge of GaAs into amorphous Al₂O₃, as a mean over its interfaces, is 0.83 eV (24%) under the median of 2 laboratories' measurements. A 4×4 k-mesh moved r²SCAN's formation energies of seven defects by up to 0.03 eV (about 1%) in a stack on Si that is 12 Å wide, and a Si vacancy's by 0.18 eV (about 5%) in one of 11 Å. The search for forms had one round unless the method says two, and it can miss a lower one, above all in a glass. After one round, a harder search put some charge over 0.1 eV lower in r²SCAN in 18 of 70 random defects, by 0.55 eV on average (19% of those formation energies) and up to 1.3. After two, a third round did so in 8 of 50 others, by 0.47 eV on average (23% of those formation energies) and up to 1.0. A state with fewer than two unpaired electrons had our DFT code's light search for lower electronic states, and its standard one lowered none of 180 such states. In 139 defects, VASP's r²SCAN levels on the same structures differed by 0.02 eV on average (0.8% of the first layer's HSE06 gap).", "notes": ["In HSE06's charge +2 the stack has rebonded well beyond the defect, and an atom over 5 Å away has moved by over 1 Å. Its energy and levels include that rearrangement.", "No vacancy was annealed. An ionic glass can close up around an ionised one, so charge +2 may reach lower forms, which would raise its levels. In two bulk cells of amorphous IGZO, anneals gained 0.5 to 0.9 eV, though much of that may have been the glass's own ageing.", "The defect may have further levels in its own layer's wider gap, since a charge whose orbital lies in the bands of GaAs can't be kept on it here.", "At a level outside the gap of GaAs, one of the two charges would in time give its carrier to those bands. It stays at the defect here, since this thin cell's gap is wider or its own atoms hold it.", "In the cell of twice the area, the stack rearranged far from the defect in charge +2 and +1, so that gives no check."], "conventions": "Edges, levels and orbitals count from each functional's own valence edge of GaAs, where that layer comes nearest to the defect. A formation energy has the Fermi level there, and exchanges atoms with O₂ molecules. Atoms keep their numbers in the clean stack. The near atoms' places count from the defect's centre, with z across the layers. Each is at its periodic image nearest that, so a bond may cross the cell's edge. An IAO charge is an atom's charge in our DFT code's intrinsic atomic orbitals. A distortion includes any shift of whole layers against each other, which so small a cell can exaggerate.", "the_site_in_the_clean_stack_in_HSE06": {"atoms": [{"atom": "O188", "bonds_angstrom": ["Al 1.731", "Al 1.757", "Al 1.881"], "bond_angles_degrees": [97.3, 120.7, 138.2], "iao_charge": -0.91}], "distances_between_its_neighbours_angstrom": [2.73, 3.14, 3.26]}, "band_edges_eV": {"HSE06": {"GaAs": {"valence": 0.0, "conduction": 1.25}, "amorphous Al₂O₃": {"valence": -2.73, "conduction": 2.71}}, "HISS": {"GaAs": {"valence": 0.0, "conduction": 1.62}, "amorphous Al₂O₃": {"valence": -3.22, "conduction": 3.28}}, "TASK": {"GaAs": {"valence": 0.0, "conduction": 1.56}, "amorphous Al₂O₃": {"valence": -2.29, "conduction": 3.82}}, "r²SCAN": {"GaAs": {"valence": 0.0, "conduction": 0.85}, "amorphous Al₂O₃": {"valence": -2.12, "conduction": 2.26}}, "G₀W₀ from HSE06, in the bulk crystal, on HSE06's scale, with no like correction to the defect's levels": {"known_error": "G₀W₀'s edges aren't shown to be better than the hybrids'. It has no vertex terms or vibrations, its gap of Si is 1.41 eV, or 26% over the 1.12 measured at room temperature, and a start from r²SCAN made seven crystals' gaps 6 to 15% narrower.", "GaAs": {"valence": -0.58, "conduction": 0.91}}}, "lowest held charges as the Fermi level rises through the gap of GaAs": {"HSE06": ["+2"], "HISS": ["+2"], "TASK": ["+2", "0"], "r²SCAN": ["+2"]}, "charge_transition_levels": [{"charges": "+2/+1", "against GaAs": {"over the conduction edge": ["HSE06", "HISS", "TASK", "r²SCAN"]}, "in_HSE06": {"both_charges_can_be_the_lowest": false, "note": "The two charges differ in their bonds, so the distortion and any relaxation energy include that rebonding, which may have a barrier.", "from the edges of GaAs, eV": {"under_conduction": -0.81}, "from the edges of amorphous Al₂O₃, eV": {"over_valence": 4.79, "under_conduction": 0.65}, "at the fixed atoms of charge +1": {"vertical_level_eV": -0.3}}}, {"charges": "+2/0", "eV": {"HSE06": 1.43, "HISS": 1.74, "TASK": 1.34, "r²SCAN": 1.2}, "against GaAs": {"over the conduction edge": ["HSE06", "HISS", "r²SCAN"], "in the gap": ["TASK"]}, "in_HSE06": {"both_charges_can_be_the_lowest": true, "note": "The two charges differ in their bonds, so the distortion and any relaxation energy include that rebonding, which may have a barrier.", "from the edges of GaAs, eV": {"over_valence": 1.43, "under_conduction": -0.18}, "from the edges of amorphous Al₂O₃, eV": {"over_valence": 4.16, "under_conduction": 1.28}}}, {"charges": "+1/0", "eV": {"HSE06": 0.8, "HISS": 1.12, "TASK": 0.49, "r²SCAN": 0.62}, "against GaAs": {"in the gap": ["HSE06", "HISS", "TASK", "r²SCAN"]}, "in_HSE06": {"both_charges_can_be_the_lowest": false, "note": "The two charges differ in their bonds, so the distortion and any relaxation energy include that rebonding, which may have a barrier.", "from the edges of GaAs, eV": {"over_valence": 0.8, "under_conduction": 0.45}, "from the edges of amorphous Al₂O₃, eV": {"over_valence": 3.53, "under_conduction": 1.91}}}], "charge_states": [{"charge": "+2", "formation_energy_eV": {"HSE06": 3.31, "HISS": 3.18, "r²SCAN": 4.1}, "in_HSE06": {"net_spin_moment_mu_B": 0, "atoms": [{"atom": "Al145", "bonds_angstrom": {"O130": 1.815, "O162": 1.84, "O229": 1.844, "O198": 1.957, "O248": 1.981}, "iao_charge": 1.34, "iao_charge_in_the_clean_stack": 1.38}, {"atom": "Al224", "bonds_angstrom": {"O198": 1.813, "O211": 1.833, "O182": 1.863, "O197": 1.869, "O241": 1.993}, "iao_charge": 1.32, "iao_charge_in_the_clean_stack": 1.33}, {"atom": "Al133", "bonds_angstrom": {"O248": 1.72, "O182": 1.742, "O144": 1.748, "O129": 1.758}, "bond_angles_degrees": [99.9, 102.6, 102.9, 112.3, 112.3, 123.8], "iao_charge": 1.34, "iao_charge_in_the_clean_stack": 1.31}, {"atom": "Ga100", "bonds_angstrom": {"O107": 1.915, "O222": 2.006, "As91": 2.455, "As92": 2.554}, "bond_angles_degrees": [98.2, 99.0, 99.2, 106.6, 109.0, 138.7], "iao_charge": 0.7, "iao_charge_in_the_clean_stack": 0.82}, {"atom": "O112", "bonds_angstrom": {"Al201": 1.832, "Al150": 1.87, "Al137": 1.877}, "bond_angles_degrees": [92.4, 95.6, 98.3], "iao_charge": -0.91, "iao_charge_in_the_clean_stack": -0.86}, {"atom": "Al146", "bonds_angstrom": {"O256": 1.756, "O164": 1.769, "O204": 1.796, "O177": 1.894, "O157": 2.069}, "iao_charge": 1.31, "iao_charge_in_the_clean_stack": 1.28}, {"atom": "O196", "bonds_angstrom": {"Al247": 1.788, "Al141": 1.905, "Al254": 1.911}, "bond_angles_degrees": [107.7, 119.6, 124.8], "iao_charge": -0.88, "iao_charge_in_the_clean_stack": -0.88}, {"atom": "Al150", "bonds_angstrom": {"O135": 1.744, "O227": 1.752, "O211": 1.787, "O112": 1.87}, "bond_angles_degrees": [85.0, 87.7, 103.0, 110.3, 112.8, 140.7], "iao_charge": 1.32, "iao_charge_in_the_clean_stack": 1.28}], "distances_across_the_defect_angstrom": {"Al224–Al133": 2.93, "Al145–Al133": 3.12, "Al145–Al224": 3.41}, "new_bonds_angstrom": {"O112–Al150": 1.87, "Al145–O198": 1.96, "Al145–O248": 1.98, "O171–Al185": 1.89, "O211–Al224": 1.83}, "broken_bonds_angstrom": {"Ga100–O112": 2.72, "Al146–O196": 2.61, "Al150–O241": 2.41, "Al150–O255": 2.7, "Al181–O211": 2.98, "O198–Al247": 3.24, "Al247–O251": 2.59}, "largest_move_of_a_host_atom_angstrom": {"within 5 Å": 1.23, "beyond": 1.14}, "included_correction_for_periodic_images_eV": 0.39, "near_atoms_angstrom": {"Al145": [0.33, 0.9, 0.89], "O248": [-0.85, -0.69, 0.91], "O198": [0.67, 0.89, -1.04], "Al133": [-0.26, -2.04, 0.02], "Al224": [0.08, -0.28, -2.3], "O130": [1.87, 0.14, 1.49], "O129": [1.49, -2.1, -0.01], "O182": [-0.59, -1.9], "O229": [-0.61, 1.09, 2.46], "O241": [-1.86, 0.16, -2.12], "O162": [0.75, 2.67, 0.62], "Al132": [-0.6, -0.61, 2.99], "Al141": [1.78, 2.41, -0.86], "O221": [-2.98, 0.93, 0.47], "Al185": [-2.89, -0.77, 1.13], "O197": [1.64, -2.63], "O225": [0.75, -1.83, 2.72], "O144": [-0.7, -3.69, 0.37], "O211": [-0.1, 0.13, -4.07], "O196": [1.08, 3.49, -2.26], "Al247": [-0.64, 3.33, -2.71], "O227": [2.39, -3.76], "O164": [2.9, 3.82, -0.51], "O157": [1.4, -4.27, -1.74], "Al150": [-1.73, 0.78, -4.45], "Al137": [0.77, 1.28, -5.35], "O177": [1.18, 5.49, 0.18], "O135": [-3.35, 0.24, -4.79], "Al254": [2.04, 4.02, -3.82], "O204": [3.54, -4.9, -0.15], "Al146": [2.49, 5.4, -1.18], "O112": [-0.98, 1.58, -5.96], "Al201": [-1.17, 3.3, -5.37], "O256": [3.18, 5.18, -2.78], "O222": [-2.86, 3.61, -6.02], "Ga100": [-2.93, 2.44, -7.65], "O107": [-4.45, 1.37, -7.19], "As92": [-1.33, 1.05, -9.09], "As91": [-3.93, 3.78, -9.44]}}, "higher_forms_without_the_electronic_search": {"r²SCAN": [{"eV_higher": 0.34, "net_spin_moment_mu_B": 0, "new_bonds_angstrom": {"Al145–O151": 2.1, "O171–Al185": 1.97, "O211–Al224": 1.87}, "broken_bonds_angstrom": {"Ga100–O222": 2.52, "O160–Al217": 2.58, "Al181–O211": 2.84}}, {"eV_higher": 0.38, "net_spin_moment_mu_B": 0, "new_bonds_angstrom": {"O171–Al185": 1.98, "O211–Al224": 1.87}, "broken_bonds_angstrom": {"O160–Al217": 2.53, "Al181–O211": 2.83}}, {"eV_higher": 0.45, "net_spin_moment_mu_B": 0, "new_bonds_angstrom": {"O112–Al150": 1.8, "O171–Al185": 1.99, "O182–Al231": 2.0, "O211–Al224": 1.81}, "broken_bonds_angstrom": {"Ga100–O112": 2.57, "Al150–O241": 3.1, "Al150–O255": 2.9, "Al181–O211": 2.85, "O182–Al224": 3.03}}]}}, {"charge": "+1", "formation_energy_eV": {"HSE06": 5.37, "HISS": 5.55, "r²SCAN": 5.88}, "in_HSE06": {"net_spin_moment_mu_B": 1, "atoms": [{"atom": "Al145", "bonds_angstrom": {"O229": 1.768, "O130": 1.778, "O162": 1.796}, "bond_angles_degrees": [106.4, 111.0, 111.7], "iao_charge": 1.07, "iao_charge_in_the_clean_stack": 1.38}, {"atom": "Al224", "bonds_angstrom": {"O198": 1.811, "O197": 1.832, "O182": 1.905, "O211": 1.934, "O241": 2.085}, "iao_charge": 1.27, "iao_charge_in_the_clean_stack": 1.33}, {"atom": "Al133", "bonds_angstrom": {"O248": 1.7, "O182": 1.753, "O129": 1.766, "O144": 1.776}, "bond_angles_degrees": [99.4, 101.4, 102.4, 105.5, 118.9, 125.7], "iao_charge": 1.3, "iao_charge_in_the_clean_stack": 1.31}, {"atom": "Al181", "bonds_angstrom": {"O233": 1.792, "O255": 1.822, "O110": 1.837, "O242": 2.039}, "bond_angles_degrees": [82.3, 87.1, 102.5, 105.3, 131.9, 141.0], "iao_charge": 1.35, "iao_charge_in_the_clean_stack": 1.32}, {"atom": "O211", "bonds_angstrom": {"Al150": 1.776, "Al137": 1.911, "Al224": 1.934}, "bond_angles_degrees": [93.9, 107.5, 125.9], "iao_charge": -0.89, "iao_charge_in_the_clean_stack": -0.89}], "distances_across_the_defect_angstrom": {"Al224–Al133": 3.07, "Al145–Al133": 3.22, "Al145–Al224": 3.65}, "new_bonds_angstrom": {"O171–Al185": 2.01, "O211–Al224": 1.93}, "broken_bonds_angstrom": {"Al181–O211": 2.79}, "largest_move_of_a_host_atom_angstrom": {"within 5 Å": 0.89, "beyond": 0.81}, "hirshfeld_spins": {"Al145": 0.4, "Al224": 0.09, "Al133": 0.07}, "hyperfine_couplings_MHz": [{"atom": "Al145", "isotope": "Al-27", "isotropic": 782.9, "principal_values": [749.0, 749.3, 850.4]}, {"atom": "O248", "isotope": "O-17", "isotropic": -51.7, "principal_values": [-67.5, -43.9, -43.8]}, {"atom": "O198", "isotope": "O-17", "isotropic": -51.7, "principal_values": [-66.7, -44.2, -44.2]}, {"atom": "O130", "isotope": "O-17", "isotropic": -50.5, "principal_values": [-63.0, -44.4, -44.0]}], "localised_orbitals": [{"eV": 0.44, "spin": "up", "filling": 1.0, "share_on_the_near_atoms": 0.92, "largest_shares": {"Al145": 0.42, "O248": 0.08, "O198": 0.08, "Al224": 0.07}}], "included_correction_for_periodic_images_eV": 0.12, "near_atoms_angstrom": {"Al145": [0.45, 1.01, 1.1], "Al133": [-0.27, -1.97, 0.09], "O248": [-1.19, -1.12, 1.25], "Al224": [0.13, -0.14, -2.34], "O182": [-0.62, -1.73, -1.61], "O129": [1.49, -2.02, 0.02], "O130": [1.94, 0.18, 1.62], "O198": [0.72, 1.54, -2.02], "O229": [-0.63, 1.02, 2.51], "O162": [0.8, 2.67, 0.53], "O241": [-1.91, 0.26, -2.17], "O221": [-2.99, 0.9, 0.49], "Al132": [-0.74, -0.72, 3.03], "Al141": [1.85, 2.53, -0.97], "O197": [1.63, -2.62], "Al185": [-2.98, -0.81, 1.22], "O225": [0.75, -1.82, 2.73], "O144": [-0.7, -3.68, 0.3], "O211": [-0.2, 0.06, -4.24], "Al150": [-1.89, 0.55, -4.02], "O255": [-2.16, -1.71, -3.84], "Al137": [0.63, 1.33, -5.39], "Al181": [-0.97, -2.53, -4.96], "O242": [1.06, -2.56, -4.99], "O233": [-0.9, -4.23, -4.4], "O110": [-2.42, -2.54, -6.09]}}, "higher_forms_without_the_electronic_search": {"HSE06": [{"eV_higher": 0.12, "net_spin_moment_mu_B": 1, "new_bonds_angstrom": {"Al133–O225": 2.09, "Al147–O211": 2.07}, "broken_bonds_angstrom": {"Ga100–O222": 2.73, "Al181–O211": 2.62, "Al192–O255": 2.77, "Al201–O251": 2.51}}], "r²SCAN": [{"eV_higher": 0.11, "net_spin_moment_mu_B": 1, "new_bonds_angstrom": {"Al133–O225": 2.1, "Al147–O211": 2.07}, "broken_bonds_angstrom": {"Ga100–O222": 2.74, "Al181–O211": 2.62, "Al192–O255": 2.77, "Al201–O251": 2.52}}]}}, {"charge": "0", "formation_energy_eV": {"HSE06": 6.17, "HISS": 6.67, "r²SCAN": 6.5}, "in_HSE06": {"net_spin_moment_mu_B": 0, "atoms": [{"atom": "Al145", "bonds_angstrom": {"O229": 1.803, "O130": 1.808, "O162": 1.836, "Al224": 2.751}, "bond_angles_degrees": [96.0, 105.7, 107.3, 108.0, 108.8, 129.6], "iao_charge": 0.94, "iao_charge_in_the_clean_stack": 1.38}, {"atom": "Al224", "bonds_angstrom": {"O198": 1.846, "O197": 1.918, "O182": 1.965, "O241": 1.972, "Al145": 2.751}, "iao_charge": 0.98, "iao_charge_in_the_clean_stack": 1.33}, {"atom": "Al133", "bonds_angstrom": {"O248": 1.763, "O144": 1.787, "O182": 1.788, "O129": 1.805}, "bond_angles_degrees": [92.7, 93.1, 98.6, 100.1, 113.4, 146.5], "iao_charge": 1.25, "iao_charge_in_the_clean_stack": 1.31}], "distances_across_the_defect_angstrom": {"Al145–Al224": 2.75, "Al224–Al133": 2.76, "Al145–Al133": 3.03}, "new_bonds_angstrom": {"Al145–Al224": 2.75}, "largest_move_of_a_host_atom_angstrom": {"within 5 Å": 0.29, "beyond": 0.08}, "localised_orbitals": [{"eV": -0.35, "spin": "both", "filling": 1.0, "share_on_the_near_atoms": 0.94, "largest_shares": {"Al145": 0.3, "Al224": 0.24, "O198": 0.07, "Al133": 0.06}}], "included_correction_for_periodic_images_eV": 0.0, "near_atoms_angstrom": {"Al145": [0.47, 0.91, 1.03], "Al224": [0.12, -0.06, -1.52], "Al133": [-0.25, -1.97, 0.43], "O182": [-0.68, -1.84, -1.3], "O248": [-1.52, -1.38, 1.51], "O129": [1.52, -2.06, 0.1], "O130": [1.99, 0.18], "O229": [-0.68, 0.94, 2.42], "O198": [0.76, 1.6, -2.03], "O241": [-1.74, 0.27, -2.1], "O162": [0.81, 2.64, 0.53], "O197": [1.41, -1.07, -2.51], "O221": [-2.98, 0.9, 0.4], "O225": [0.7, -1.8, 2.68], "Al185": [-3.07, -0.82, 0.94], "Al141": [1.85, 2.57, -0.97], "Al132": [-0.8, -0.72, 3.15], "O144": [-0.6, -3.72, 0.48]}}, "change of HSE06's formation energy in a cell of twice the area, eV": 0.01}], "to_add_to_HSE06's_formation_energies_eV": {"with O from amorphous Al₂O₃ that is in equilibrium with the element Al": -5.0}, "agreement_of_the_functionals": {"formation_energies_of_one_sign": "3 of 3"}, "run_times": ["r²SCAN relaxation in our DFT code, 18 runs (256 to 257 atoms): 99 to 2,358 s each on 16 vCPUs (AMD EPYC, AMD EPYC 9755, Intel Xeon, Intel Xeon 6975P-C).", "search of the defect's forms with the learned potential PET-MAD, 2 runs (256 atoms): 300 to 367 s each on 16 vCPUs (AMD EPYC).", "r²SCAN single point with a search for lower states in our DFT code, 4 runs (256 to 257 atoms): 109 to 313 s each on 32 vCPUs (AMD EPYC, AMD EPYC 9755).", "r²SCAN rough single points on the proposed forms in our DFT code, 6 runs (256 atoms): 128 to 288 s each on 16 vCPUs (AMD EPYC, Intel Xeon).", "relaxations with a learned potential, and not DFT, 6 runs (256 atoms): 11 to 18 s each on one shared H100.", "HSE06 relaxation in our DFT code, 2 runs (257 to 514 atoms): 25 to 57 s each on one H200.", "HSE06 single point with a search for lower states in our DFT code (257 atoms): 46 s on one H200.", "HSE06 relaxation in our DFT code, 4 runs (256 atoms): 371 to 1,044 s each on 32 vCPUs (AMD EPYC, AMD EPYC 9755, Intel Xeon).", "HSE06 single point with a search for lower states in our DFT code, 3 runs (256 atoms): 1,081 to 2,760 s each on 32 vCPUs (AMD EPYC, Intel Xeon).", "HISS single point with a search for lower states in our DFT code, 3 runs (256 atoms): 62 to 65 s each on one H100.", "HISS single point with a search for lower states in our DFT code (257 atoms): 120 s on one H200.", "TASK single point with a search for lower states in our DFT code, 3 runs (256 atoms): 15 to 19 s each on one H100.", "TASK single point with a search for lower states in our DFT code (257 atoms): 106 s on 32 vCPUs (AMD EPYC).", "HSE06 single point with a search for lower states in our DFT code (256 atoms): 152 s on one H100.", "r²SCAN relaxation in our DFT code (257 atoms): 18 s on one H100.", "HSE06 relaxation in our DFT code, 3 runs (513 atoms): 54 to 170 s each on one H100."]}